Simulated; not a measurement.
{"title": "A matched pair for the selective deposition of Mo: MoCl₅, with BuSH as the inhibitor, on oxidised W and on SiO₂", "precursor": "MoCl₅ [molybdenum pentachloride]", "inhibitor": "BuSH [butanethiol]", "co-reactant": "H₂ [hydrogen]", "series": ["Selective deposition: MoCl₅ [molybdenum pentachloride], after BuSH [butanethiol], on two surfaces. The first is each member in turn, and the second is amorphous SiO₂ with 4.1 OH per nm²", "Selective deposition: MoCl₅ [molybdenum pentachloride], after each inhibitor, on two surfaces. The first is amorphous WO₃ with 4.1 OH per nm² (a model of tungsten's native oxide), and the second is amorphous SiO₂ with 4.1 OH per nm²"], "method": "Plane-wave PAW DFT, on periodic slabs. Learned potentials quenched any glass and proposed the poses and paths, and r²SCAN+rVV10 refined the lowest, so it gives the structures, bond lengths and charges. The other functionals' energies are single points on those structures, with hybrids only where the slab has a gap. A lower pose or path may exist, and only a few sorts of first reaction were searched. On a layer those were up to three sorts at what is left of the surface, and one attack on the inhibitor.", "known_errors": "Such calculations failed our test of whether they predict a measured selectivity. A kinetic rule, which we fixed beforehand, turned their energies into a call of growth on one surface, on the other, or with no selectivity. It was right for 22 of 50 published cases (44%), where always saying “no selectivity” is right for 25. Of the 25 selective cases it got 6 and had 3 backwards, and it called 9 of the other 25 selective. Where all the functionals agreed it was right for 19 of 38. On 24 further cases it got 11, as does that same guess. This tests the slabs, the energies and that rule together, and says nothing of any one energy's accuracy. The simpler comparisons of rates that are given here weren't tested themselves, and neither they nor the methods' agreement should be read as a forecast of whether or where a film grows. Each surface is one small, ideal patch, which is taken to stay as it is. A rate is that of the most reactive site that was found, however scarce, so a face with few such sites can seem as reactive as one with many. Steps, grain boundaries, dirt, later reactions, the precursor's decomposition in the gas and the growth of nuclei are left out, so a ratio of first steps' rates isn't a film's selectivity. This method's transition states missed our check against measurements: r²SCAN+rVV10 put 18 of 19, mostly of small molecules on silicon and metals, lower against the gas than experiments do, and was off by 0.38 eV on average (76% of their mean size, or 3.7 decades in a rate at 250 °C), and rev-vdW-DF2 by 0.30 eV (59%). A second check judged r²SCAN+rVV10's mean errors by pass marks that we fixed beforehand. Its measurements are mostly of small molecules, and its desorptions mostly of weakly bound ones, near 200 K. The 55 free-energy barriers to desorption from metals were 22% off, mostly too high, which passes, but is no better than guessing one value for all (rev-vdW-DF2 was 30% off, mostly too low, and misses). Without Au and Ag r²SCAN+rVV10's error is 32%, which would miss. The 31 on bare oxides and graphite were 18% off, which passes (rev-vdW-DF2 was 29% off, and misses). The 20 prefactors of desorption were 1.5 decades off, mostly too high, which only just passes, but is no better than guessing one value for all. The 16 free-energy barriers to a first reaction on metals were 26% off, mostly too low, which misses (rev-vdW-DF2 was 26% off, mostly too low, and misses). The 14 free-energy barriers to a layer's decomposition on metals were 51% off, mostly too high, which misses, and is no better than guessing one value for all (rev-vdW-DF2 was 50% off, and misses). The worst was four times too high, in a perfect layer that left its fragments no free site, and 3 more layers gave no value. The 10 chances that a precursor reacts at a collision were 4.2 decades off, too high in 8, which misses, and is no better than guessing one value for all (rev-vdW-DF2 was 4.0 decades off, too high in 8, and misses). About half of those references are our estimates from the dose that saturates a face, whereas the calculation is for its best site. The 12 chances that H₂ or CH₄ reacts at a collision with a metal were 1.6 decades off, too high in 12, which passes (rev-vdW-DF2 was 1.0 decades off, too high in 10, and passes). The 43 full layers' densities were 27% off, which misses. On metals the outcome was right for 42 of 43 molecules that react on heating, and 18 of 27 that leave whole, which misses. Another 5 of its slowest cases hadn't ended. No rate was checked for a precursor of Mo, Ru or Hf, on a native oxide, or for any precursor on a layer. The SiO₂ slab isn't in its lowest form. The values here count from the slab as it was prepared, unless they say otherwise.", "definitions": "Energies are electronic ones, in eV, with no zero-point term. A binding energy, a top and a reaction energy count from the surface and the molecule apart, and are negative where they lie lower. A reaction's top is its highest saddle, or what stands in for one, and its products may lie higher still. Its barrier is that top above the whole molecule's bound state, as it's given. No barrier was searched between that state and the gas or a path's start, so the desorption barrier is taken as the binding's size. A reaction's values are those of the site where its path was followed, and its product may lie lower at another. A table of the fastest reaction's rates takes each method's own fastest at each temperature. But on a layer each reaction's way in from the gas was followed too, and gives the top where it's the harder step. A layer's loss counts from the intact layer, with any co-reactant apart. It's that of one of the better-held molecules, so a weaker one may go sooner, and the last ones later. A method that has no value for it is given r²SCAN+rVV10's in the fates. Those and the uptakes are a freshly dosed layer's, before any co-reactant. A star marks what is bound to the surface, and ·H a molecule or ligand that has taken up a hydrogen.", "rates": {"about": "Rates are by transition-state theory, from each named method's energies on r²SCAN+rVV10's structures, with a value for each temperature. The spread is the range of the methods' logarithms. rev-vdW-DF2 and optB88-vdW are close kin, so their agreement shows little. Gases are ideal, with their translation, rigid rotation, symmetry number and spin. Calculated vibrations are r²SCAN+rVV10's harmonic ones, of the whole molecule and of the surface's light atoms that it engages. A small imaginary one counts as real, and any under 50 cm⁻¹ is raised to that. Vibrations from the clean face are r²SCAN+rVV10's harmonic ones for the same sort of state without the inhibitor, so they leave out any entropy that crowding takes. Estimated vibrations come from a rule of ours, which turns a gas's rigid motions into soft vibrations and is fitted to calculated ones, so their prefactors are only typical ones. On 919 calculated states, most of them outside that fit, it misses the free energy's thermal part by 12% on average (about 13-fold in a rate at 280 °C), and by far more with bulky ligands, so it's shifted to match a like calculated state where there is one. Every site is taken to cover 0.2 nm², to match the calculated one, to ignore its neighbours and to trap each molecule that strikes it while it's empty. Desorption follows from that by detailed balance. “At once” marks a constant over kT/h, about 10¹³ s⁻¹, where this theory fails and no spread is given. A reaction's rate is how fast an unreacted site is converted for good, if that were its only reaction. A product can fall back until its by-product leaves, or until a further step uses it up, which is assumed to take a second. Only the time that a site spends unreacted is counted, so a rate can exceed that step's. A layer's group that leaves as a molecule counts as lost only once it's in the gas. The rate includes the wait for a molecule, so it can't exceed the collisions, and methods that all reach that limit may still differ on the barrier. Tunnelling, other conformers and a weakly bound molecule's free gliding are left out, so the spread isn't the whole error. These are single steps on an ideal face, and not rates of growth.", "celsius": [250, 400, 550], "pressures_Pa": {"inhibitor": 100, "co-reactant": 100}}, "surfaces": {"oxidised W": {"is": "amorphous WO₃ with 4.1 OH per nm² (a model of tungsten's native oxide)", "note": "This is one patch of 1.5 nm² of one glass, whose sites differ from each other and from other patches'. All of its W is W(VI), where a real native oxide has lower oxides and the metal beneath it, which can take or give electrons.", "slab's_band_edges_from_the_vacuum_eV": {"r²SCAN+rVV10": {"highest_filled": -8.19, "lowest_empty": -5.36}, "HSE06-D3(BJ)": {"highest_filled": -8.97, "lowest_empty": -5.14}}}, "SiO₂": {"is": "amorphous SiO₂ with 4.1 OH per nm²", "note": "This is one patch of 1.5 nm² of one glass, whose sites differ from each other and from other patches'. It has strained small rings, and hollows about 5 Å deep.", "slab's_band_edges_from_the_vacuum_eV": {"r²SCAN+rVV10": {"highest_filled": -8.15, "lowest_empty": -1.93}, "HSE06-D3(BJ)": {"highest_filled": -9.09, "lowest_empty": -1.75}}}}, "precursor_on_the_clean_surfaces": {"oxidised W": {"cell": "1.46 nm², 105 atoms before the gas, 1×1 k-points and 540 eV", "doubts": ["Some of these results are doubtful; see the notes after them."], "whole_molecule": {"held_by": "1 bond between its Mo and the face's O, 2 bonds between its Cl and the face's W and 1 hydrogen bond between its Cl and the face's H", "shortest_distances_Å": {"its Mo to the face's O": 1.78, "its Cl to the face's W": 2.46, "its Cl to the face's H": 2.29}, "its_most_stretched_bond": "Mo–Cl, by 17%", "bader_charge_of_the_bound_molecule_e": -0.25, "binding_energy_eV": {"r²SCAN+rVV10": -1.43, "rev-vdW-DF2": -1.2, "optB88-vdW": -1.45, "HSE06-D3(BJ)": -1.47, "spread": "0.27 eV (19%)"}, "vibrations": "calculated", "desorption": {"log10_prefactor_per_second_at_400_C": 17.9, "log10_rate_constant_per_second": {"r²SCAN+rVV10": [5.4, 8.2, 9.9], "rev-vdW-DF2": [7.6, 9.9, 11.4], "optB88-vdW": [5.3, 8.1, 9.9], "HSE06-D3(BJ)": [5.1, 7.9, 9.7], "spread": [2.5, 2.0, 1.7]}}}, "fastest_reaction_by_r²SCAN+rVV10_at_400_C": {"equation": "O–H* + MoCl₅ → O–MoCl₄* + HCl", "doubts": ["Some of these results are doubtful; see the notes after them."], "sort": "exchange of its Cl with the face's O–H", "lengths_at_its_top_Å": {"O–H, parting": 2.55, "H–Cl, forming": 1.3, "Mo–O, forming": 1.98}, "reaction_energy_with_the_by_product_in_the_gas_eV": {"r²SCAN+rVV10": 0.18, "rev-vdW-DF2": 0.22, "optB88-vdW": 0.02, "HSE06-D3(BJ)": 0.13, "spread": "0.20 eV (111%)"}, "the_same_with_the_product_settled_to_a_lower_form_which_the_rates_do_not_use_eV": {"r²SCAN+rVV10": -0.74, "rev-vdW-DF2": -0.64, "optB88-vdW": -0.85, "HSE06-D3(BJ)": -0.67, "spread": "0.21 eV (28%)"}, "desorption_barrier_of_the_by_product_eV": {"r²SCAN+rVV10": 0.39, "rev-vdW-DF2": 0.34, "optB88-vdW": 0.4, "HSE06-D3(BJ)": 0.41, "spread": "0.07 eV (18%)"}, "vibrations": "calculated", "log10_prefactor_per_second_at_400_C": 13.8, "notes_on_the_results": {"doubts": ["Another proposed path, which might be lower, came to nothing in DFT."]}}, "other_reactions": [{"equation": "MoCl₅ → MoCl₄* + Cl*", "doubts": ["Some of these results are doubtful; see the notes after them."], "r²SCAN+rVV10": {"reaction_energy_eV": -1.09}, "notes_on_the_results": {"doubts": ["At 400 °C its product mostly falls back.", "Its saddle is very loose, or another motion's."]}}], "notes_on_the_results": {"doubts": ["D3's coefficients for W switch near these structures, by a step of about 0.13 eV for each such atom, so HSE06-D3(BJ)'s values are less sure."]}}, "SiO₂": {"whole_molecule": {"held_by": "1 bond between its Mo and the face's O and 1 hydrogen bond between its Cl and the face's H", "shortest_distances_Å": {"its Mo to the face's O": 2.28, "its Cl to the face's H": 2.11}, "bader_charge_of_the_bound_molecule_e": -0.04, "binding_energy_eV": {"r²SCAN+rVV10": -1.08, "rev-vdW-DF2": -0.9, "optB88-vdW": -1.18, "HSE06-D3(BJ)": -1.15, "spread": "0.28 eV (26%)"}, "vibrations": "calculated", "desorption": {"log10_prefactor_per_second_at_400_C": 17.6, "log10_rate_constant_per_second": {"r²SCAN+rVV10": [8.3, 10.4, 11.7], "rev-vdW-DF2": [11.7, 12.8], "optB88-vdW": [7.4, 9.7, 11.1], "HSE06-D3(BJ)": [7.6, 9.9, 11.3]}}}, "fastest_reaction_by_r²SCAN+rVV10_at_400_C": {"equation": "O–H* + MoCl₅ → O–MoCl₄* + HCl", "doubts": ["Some of these results are doubtful; see the notes after them."], "sort": "exchange of its Cl with the face's O–H", "lengths_at_its_top_Å": {"O–H, parting": 1.83, "H–Cl, forming": 1.31, "Mo–O, forming": 1.96}, "reaction_energy_with_the_by_product_in_the_gas_eV": {"r²SCAN+rVV10": -0.2, "rev-vdW-DF2": -0.15, "optB88-vdW": -0.4, "HSE06-D3(BJ)": -0.35, "spread": "0.25 eV (125%)"}, "the_same_with_the_product_settled_to_a_lower_form_which_the_rates_do_not_use_eV": {"r²SCAN+rVV10": -0.67, "rev-vdW-DF2": -0.5, "optB88-vdW": -0.65, "HSE06-D3(BJ)": -0.72, "spread": "0.22 eV (33%)"}, "desorption_barrier_of_the_by_product_eV": {"r²SCAN+rVV10": 0.34, "rev-vdW-DF2": 0.31, "optB88-vdW": 0.4, "HSE06-D3(BJ)": 0.37, "spread": "0.09 eV (26%)"}, "vibrations": "calculated", "log10_prefactor_per_second_at_400_C": 13.3, "notes_on_the_results": {"doubts": ["Another proposed path, which might be lower, came to nothing in DFT."]}}, "other_reactions": [{"equation": "MoCl₅ → MoCl₄* + Cl*", "no_result": "DFT followed it, but its top, its product or its rate was unsound, so its values are left out. As calculated it wasn't clearly faster than those that are given, though it might be."}]}}, "inhibitor_on_the_clean_surfaces": {"oxidised W": {"cell": "1.46 nm², 105 atoms before the gas, 1×1 k-points and 540 eV", "doubts": ["Some of these results are doubtful; see the notes after them."], "whole_molecule": {"held_by": "1 hydrogen bond between its S and the face's H", "shortest_distances_Å": {"its S to the face's H": 2.04}, "bader_charge_of_the_bound_molecule_e": 0.12, "binding_energy_eV": {"r²SCAN+rVV10": -0.89, "rev-vdW-DF2": -0.82, "optB88-vdW": -1.02, "HSE06-D3(BJ)": -1.01, "ωB97M-V": -0.85, "spread": "0.20 eV (22%)"}, "vibrations": "calculated", "desorption": {"log10_prefactor_per_second_at_400_C": 17.0, "log10_rate_constant_per_second": {"r²SCAN+rVV10": [9.8, 11.4, 12.4], "rev-vdW-DF2": [10.4, 11.9, 12.8], "optB88-vdW": [8.5, 10.4, 11.6], "HSE06-D3(BJ)": [8.6, 10.5, 11.7], "ωB97M-V": [10.1, 11.7, 12.6], "spread": [1.9, 1.5, 1.2]}}}, "fastest_reaction_by_r²SCAN+rVV10_at_400_C": {"equation": "OH* + BuSH → SBu* + H₂O", "doubts": ["Some of these results are doubtful; see the notes after them."], "sort": "condensation of its S–H with the face's O–H group", "lengths_at_its_top_Å": {"S–H, parting": 1.99, "H–O, forming": 1.0, "W–S, forming": 2.92}, "vibrations": "calculated and estimated", "log10_prefactor_per_second_at_400_C": 13.0, "notes_on_the_results": {"doubts": ["A constrained structure stands in for its transition state, so its rate is rough."]}}, "other_reactions": [{"equation": "BuSH → SBu* + H*, by S–H scission", "notes_on_the_results": {"doubts": ["At 400 °C its product mostly falls back."]}}], "notes_on_the_results": {"doubts": ["D3's coefficients for W switch near these structures, by a step of about 0.12 eV for each such atom, so HSE06-D3(BJ)'s values are less sure."]}}, "SiO₂": {"whole_molecule": {"held_by": "2 hydrogen bonds between its S and the face's H", "shortest_distances_Å": {"its S to the face's H": 2.17}, "bader_charge_of_the_bound_molecule_e": 0.09, "binding_energy_eV": {"r²SCAN+rVV10": -0.94, "rev-vdW-DF2": -0.9, "optB88-vdW": -1.14, "HSE06-D3(BJ)": -1.03, "ωB97M-V": -0.94, "spread": "0.24 eV (26%)"}, "vibrations": "calculated", "desorption": {"log10_prefactor_per_second_at_400_C": 17.2, "log10_rate_constant_per_second": {"r²SCAN+rVV10": [9.5, 11.2, 12.3], "rev-vdW-DF2": [9.9, 11.6, 12.6], "optB88-vdW": [7.5, 9.7, 11.1], "HSE06-D3(BJ)": [8.6, 10.6, 11.8], "ωB97M-V": [9.5, 11.3, 12.3], "spread": [2.4, 1.9, 1.5]}}}, "fastest_reaction_by_r²SCAN+rVV10_at_400_C": {"equation": "OH* + BuSH → SBu* + H₂O", "sort": "condensation of its S–H with the face's O–H group", "lengths_at_its_top_Å": {"S–H, parting": 1.68, "Si–O, parting": 1.74, "H–O, forming": 1.16, "Si–S, forming": 2.47}, "desorption_barrier_of_the_by_product_eV": {"r²SCAN+rVV10": 0.2, "rev-vdW-DF2": 0.06, "optB88-vdW": 0.13, "HSE06-D3(BJ)": 0.06, "ωB97M-V": 0.17, "spread": "0.14 eV (70%)"}, "vibrations": "calculated", "log10_prefactor_per_second_at_400_C": 11.9}, "other_reactions": [{"equation": "BuSH → SBu* + H*, by S–H scission, opening one of the face's Si–O bonds", "notes_on_the_results": {"doubts": ["At 400 °C its product mostly falls back.", "A path with a saddle 0.12 eV lower was passed over, for its poorer product or its other stages."]}}]}}, "inhibitor_layers": {"oxidised W": {"form": "a layer of C₄H₉S from BuSH, held by S–W bonds, in place of some of the face's OH (BuSH + OH* → C₄H₉S* + H₂O)", "doubts": ["Some of these results are doubtful; see the notes after them."], "molecules_in_the_cell": 6, "molecules_per_nm2": 4.1, "height_Å": 4.6, "bonds_to_the_face": {"S–W": {"for_each_molecule": 1.2, "mean_Å": 2.42}}, "share_of_the_face_hidden_from_above": 0.91, "widest_opening_from_above_Å": 2.0, "energy_of_adding_the_first_eV": {"r²SCAN+rVV10": -0.11, "rev-vdW-DF2": -0.1, "optB88-vdW": -0.24, "HSE06-D3(BJ)": -0.34, "ωB97M-V": -0.11, "spread": "0.24 eV (218%)"}, "loss_by_heat": {"equation": "C₄H₉S* → C₄H₈ + S* + H*", "doubts": ["Some of these results are doubtful; see the notes after them."], "reaction_energy_with_the_by_product_in_the_gas_eV": {"r²SCAN+rVV10": 1.48, "rev-vdW-DF2": 1.39, "optB88-vdW": 1.55, "HSE06-D3(BJ)": 1.63, "ωB97M-V": 1.57, "spread": "0.24 eV (16%)"}, "vibrations": "calculated", "log10_rate_per_molecule_per_second": {"r²SCAN+rVV10": [-3.2, 0.3], "rev-vdW-DF2": [-2.1, 1.2, 3.4], "optB88-vdW": [-2.4, 1.0, 3.1], "HSE06-D3(BJ)": [-5.2, -1.2, 1.3], "ωB97M-V": [-7.4, -2.9, -0.1]}, "notes_on_the_results": {"doubts": ["D3's coefficients for W switch near these structures, by a step of about 0.13 eV for each such atom, so HSE06-D3(BJ)'s values are less sure.", "The layer is crowded, in that its weakest molecule gains 0.5 eV less than a lone one in r²SCAN+rVV10. Any one molecule's loss can relieve that, so a fast loss may only thin the layer."]}}, "loss_by_H₂": {"equation": "C₄H₉S* + H₂ → BuSH + H*", "doubts": ["Some of these results are doubtful; see the notes after them."], "reaction_energy_with_the_by_product_in_the_gas_eV": {"r²SCAN+rVV10": 1.29, "rev-vdW-DF2": 1.28, "optB88-vdW": 1.53, "HSE06-D3(BJ)": 1.2, "spread": "0.33 eV (26%)"}, "vibrations": "calculated", "log10_rate_per_molecule_per_second": {"r²SCAN+rVV10": [-10.4, -7.3, -5.4], "rev-vdW-DF2": [-10.7, -7.5, -5.5], "optB88-vdW": [-11.1, -7.8, -5.8], "HSE06-D3(BJ)": [-9.4, -6.6, -4.7], "spread": [1.7, 1.2, 1.1]}, "notes_on_the_results": {"doubts": ["This is of H₂'s binding. No bound state of the whole molecule was found.", "D3's coefficients for W switch near these structures, by a step of about 0.13 eV for each such atom, so HSE06-D3(BJ)'s values are less sure.", "The layer is crowded, in that its weakest molecule gains 0.5 eV less than a lone one in r²SCAN+rVV10. Any one molecule's loss can relieve that, so a fast loss may only thin the layer."]}}, "notes_on_the_results": {"doubts": ["By r²SCAN+rVV10 this form wouldn't be taken up in 100 s at 100 Pa and then stay for a second, between 100 and 300 °C, so the layer may not form.", "At 200 °C, with the inhibitor at 100 Pa and what it gives off at 0.1 Pa, this layer's free energy is about 1.0 eV a cell above that of a layer of 2 molecules, by r²SCAN+rVV10 and a lone molecule's thermal terms. So it would fill only with more of the inhibitor, or less of that gas.", "D3's coefficients for W switch near these structures, by a step of about 0.13 eV for each such atom, so HSE06-D3(BJ)'s values are less sure."]}}, "SiO₂": {"form": "a layer of C₄H₉S from BuSH, held by S–Si bonds, in place of some of the face's OH (BuSH + OH* → C₄H₉S* + H₂O)", "molecules_in_the_cell": 5, "molecules_per_nm2": 3.4, "bonds_to_the_face": {"S–Si": {"for_each_molecule": 1.0, "mean_Å": 2.11}}, "share_of_the_face_hidden_from_above": 0.94, "widest_opening_from_above_Å": 1.6, "widest_opening_with_one_missing_Å": 2.4, "face's_protons_left_in_the_cell": {"O–H": 1}, "energy_of_adding_the_first_eV": {"r²SCAN+rVV10": 0.24, "rev-vdW-DF2": 0.19, "optB88-vdW": 0.06, "HSE06-D3(BJ)": 0.06, "ωB97M-V": 0.2, "spread": "0.18 eV (75%)"}, "notes_on_the_results": {"doubts": ["By r²SCAN+rVV10 this form wouldn't be taken up in 100 s at 100 Pa and then stay for a second, between 100 and 300 °C, so the layer may not form.", "At 200 °C, with the inhibitor at 100 Pa and what it gives off at 0.1 Pa, this layer's free energy is about 1.7 eV a cell above that of the clean face, by r²SCAN+rVV10 and a lone molecule's thermal terms. So it would fill only with more of the inhibitor, or less of that gas."]}}}, "precursor_on_a_full_layer": {"oxidised W": {"note": "These take the layer as given, though r²SCAN+rVV10 doesn't show it to stay at 250 or 400 or 550 °C.", "cell": "1.46 nm², with 177 atoms in the slab and its layer, 1×1 k-points and a cutoff of 540 eV", "doubts": ["Some of these results are doubtful; see the notes after them."], "not_searched": ["The layer leaves no site for exchange of its Cl with the face's O–H."], "whole_molecule": {"held_by": "no bond or hydrogen bond, going by distances", "shortest_distances_Å": {"its Cl to an inhibitor's S": 3.43}, "height_of_its_Mo_above_the_undisturbed_layer's_highest_heavy_atom_Å": -0.1, "bader_charge_of_the_bound_molecule_e": -0.03, "binding_energy_eV": {"r²SCAN+rVV10": -0.67, "rev-vdW-DF2": -0.55, "optB88-vdW": -0.85, "HSE06-D3(BJ)": -0.8, "spread": "0.30 eV (45%)"}, "vibrations": "estimated", "desorption": {"log10_prefactor_per_second_at_400_C": 16.5, "log10_rate_constant_per_second": {"r²SCAN+rVV10": [11.5, 12.6, "at once"], "rev-vdW-DF2": [12.6, "at once", "at once"], "optB88-vdW": [9.7, 11.2, 12.2], "HSE06-D3(BJ)": [10.2, 11.6, 12.5], "spread": [2.9, null, null]}}}, "fastest_reaction_by_r²SCAN+rVV10_at_400_C": {"equation": "[C₄H₉S]* + MoCl₅ → Cl* + [C₄H₉S]MoCl₄, where the inhibitor's group is in square brackets", "doubts": ["Some of these results are doubtful; see the notes after them."], "sort": "an attack at the S that anchors the inhibitor, with a ligand going to the face's W", "lengths_at_its_top_Å": {"Mo–Cl, parting": 2.63, "Mo–S, forming": 2.86, "Cl–W, forming": 2.74}, "reaction_energy_with_the_by_product_in_the_gas_eV": {"r²SCAN+rVV10": -0.51, "rev-vdW-DF2": -0.47, "optB88-vdW": -0.32, "HSE06-D3(BJ)": -0.39, "spread": "0.19 eV (37%)"}, "vibrations": "estimated", "log10_prefactor_per_second_at_400_C": 12.5, "notes_on_the_results": {"doubts": ["Its saddle wasn't followed down to the reactants and the products.", "Its saddle is so flat that the precursor's and the reacting atoms' vibrations show no unstable mode, so it may be only a shoulder.", "The surface without what leaves was built afresh from the undisturbed layer, which gave a lower form than the search's own. No path to that form was searched.", "In that form its ligand is on a like atom near the one that its path reached.", "Other bonds changed too, or an inhibitor was pushed up, and the energies include that."]}}, "notes_on_the_results": {"doubts": ["D3's coefficients for W switch near these structures, by a step of about 0.14 eV for each such atom, so HSE06-D3(BJ)'s values are less sure."]}}, "SiO₂": "It wasn't calculated, since this layer isn't shown to stay at any of these temperatures, by any of the methods."}, "precursor_on_a_layer_with_one_molecule_missing": {"oxidised W": {"note": "These take the layer as given, though r²SCAN+rVV10 doesn't show it to stay at 250 or 400 or 550 °C.", "cell": "1.46 nm², with 165 atoms in the slab and its layer, 1×1 k-points and a cutoff of 540 eV", "doubts": ["Some of these results are doubtful; see the notes after them."], "whole_molecule": {"held_by": "bonding of its Mo to the face's O", "shortest_distances_Å": {"its Mo to the face's O": 2.13}, "height_of_its_Mo_above_the_undisturbed_layer's_highest_heavy_atom_Å": -2.1, "bader_charge_of_the_bound_molecule_e": -0.11, "binding_energy_eV": {"rev-vdW-DF2": -1.21, "optB88-vdW": -1.55, "HSE06-D3(BJ)": -1.53}, "vibrations": "estimated", "desorption": {"log10_prefactor_per_second_at_400_C": 17.3, "log10_rate_constant_per_second": {"r²SCAN+rVV10": [5.3, 8.0, 9.7], "rev-vdW-DF2": [6.5, 9.0, 10.5], "optB88-vdW": [3.3, 6.4, 8.4], "HSE06-D3(BJ)": [6.6, 8.5]}}}, "notes_on_the_results": {"doubts": ["Other bonds changed too, or an inhibitor was pushed up, and the energies include that.", "D3's coefficients for W switch near these structures, by a step of about 0.14 eV for each such atom, so HSE06-D3(BJ)'s values are less sure."]}}, "SiO₂": "It wasn't calculated, since this layer isn't shown to stay at any of these temperatures, by any of the methods."}, "comparison": {"about": "These are calculated steps on ideal slabs, and no forecast of whether or where a film grows, even where the methods agree. A rule that we built on such steps called 22 of 50 published cases of selective deposition rightly (44%), where always saying “no selectivity” gets 25. What follows comes from the same states as the rates above. The precursor's uptake is how often an empty site gains it for at least a second. Where the bound molecule stays that long, every collision is assumed to count, less any that a calculated saddle before that state turns back. Otherwise it's the collisions times the chance of its likeliest reaction that leaves its central atom there. It has a range where a product can fall back or carry that atom off, or where the whole molecule, if it ignored its neighbours, would fill most sites but leaves within a second, as the further step that uses that state up takes a second or no time. Where r²SCAN+rVV10 has a by-product leave within that second, its calculated exit is the further step, and gives no range. By our own criterion the inhibitor stays where a lone molecule takes the layer's form within 100 s at 100 Pa, and then can't return to the gas within a second. A form that loses an H to a metal, or an acidic one to a bare metallic nitride's N or a metal's adsorbed O (whose hop to the metal is assumed), stays instead unless it's over 0.2 eV uphill in free energy, with that H adsorbed or gone as H₂ at 0.1 Pa, and always where we lack the H's energy. The layer is then taken to be complete, unless heat removes one of its molecules, or takes one over the top of a scission on a metal (other than a β hydrogen's), within a second, which may only thin it, and the precursor then has no rate. Nor has it where a form that wouldn't last crosses such a top, or loses one of two fragments other than H, sooner than it returns to the gas. Otherwise, where no form stays the surface is taken to be clean, though a few molecules may still break there, and where only another form does, whose layer wasn't calculated, the precursor has no rate. A layer is full by our own cut-off on what a further molecule gains, and a missing molecule's site is as it was before the inhibitor came. Further bonds, cross-links and reactions of a molecule's leftover ligands are left out, and only a few sorts of loss were searched. A form that has given off a by-product is assumed not to return, though on a hydroxylated oxide it might, by taking a neighbouring OH's proton.", "the_inhibitor's_fate": {"oxidised W": {"r²SCAN+rVV10": ["reacts too slowly to stay", "reacts too slowly to stay", "reacts too slowly to stay"], "rev-vdW-DF2": ["reacts too slowly to stay", "reacts too slowly to stay", "reacts too slowly to stay"], "optB88-vdW": ["reacts too slowly to stay", "reacts too slowly to stay", "thins or decomposes"], "HSE06-D3(BJ)": ["reacts too slowly to stay", "reacts too slowly to stay", "reacts too slowly to stay"], "ωB97M-V": ["reacts too slowly to stay", "reacts too slowly to stay", "reacts too slowly to stay"]}, "SiO₂": {"r²SCAN+rVV10": ["reacts too slowly to stay", "reacts too slowly to stay", "reacts too slowly to stay"], "rev-vdW-DF2": ["reacts too slowly to stay", "reacts too slowly to stay", "reacts too slowly to stay"], "optB88-vdW": ["reacts too slowly to stay", "reacts too slowly to stay", "reacts too slowly to stay"], "HSE06-D3(BJ)": ["reacts too slowly to stay", "reacts too slowly to stay", "reacts too slowly to stay"], "ωB97M-V": ["reacts too slowly to stay", "reacts too slowly to stay", "reacts too slowly to stay"]}}, "log10_of_the_precursor's_uptake_on_oxidised W_over_that_on_SiO₂": {"without the inhibitor": {"r²SCAN+rVV10": ["-2.5 to 1.0", "-1.7 to 1.6", "-1.3 to 1.6"], "rev-vdW-DF2": ["-2.3 to 1.5", "-1.6 to 1.4", "-1.3 to 1.2"], "optB88-vdW": ["-1.9 to 0.0", "-1.8 to 0.4", "-1.5 to 0.7"], "HSE06-D3(BJ)": ["-2.7 to 0.3", "-2.0 to 1.1", "-1.6 to 1.6"], "spread": [1.5, 1.2, 0.9]}}, "at_400_C": {"without the inhibitor": "By r²SCAN+rVV10, on oxidised W the precursor is taken up by reacting (O–H* + MoCl₅ → O–MoCl₄* + HCl), at about 10^1 s⁻¹, or at about 10^4 s⁻¹ if the product of another path (MoCl₅ → MoCl₄* + Cl*), which can fall back, is used up at once. On oxidised W that reaction may have an easier way than the one that is given, so the rate may be too low. On SiO₂ the precursor is taken up by reacting (O–H* + MoCl₅ → O–MoCl₄* + HCl), at about 10^2 s⁻¹. On SiO₂ that reaction may have an easier way than the one that is given, so the rate may be too low. Its calculated uptake is left undecided between the two by all 4 methods. It's over 1 s⁻¹ on both by r²SCAN+rVV10, optB88-vdW and HSE06-D3(BJ)."}}, "run_times": {"about": "Measured hours of all the calculations that this pair draws on, most of which other records share. A card is a GPU.", "programs": ["dft", "dft", "PET-MAD-S 1.6.0", "dft-python", "simple-dftd3 1.7"], "r²SCAN+rVV10": {"core_hours": 1042.71}, "rev-vdW-DF2": {"core_hours": 47.7}, "optB88-vdW": {"core_hours": 44.04}, "HSE06-D3(BJ)": {"core_hours": 101.98, "card_hours": 0.28}, "ωB97M-V": {"core_hours": 89.72, "card_hours": 0.4}, "searches, and other runs": {"core_hours": 505.9, "card_hours": 0.34}}}